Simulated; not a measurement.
{"formula": "Y5Si3", "space_group": "P6_3/mcm", "property": "plasma frequency and Fermi velocity", "method": {"name": "r²SCAN", "program": "The DFT code and BoltzTraP2 26.3.1", "known_error": "In our tests on 28 metals, its plasma frequencies missed the measured ones by 13% in the median and were mostly too high, most of all in the magnets Fe and FeSn, at 1.7 and 2.6 times the measured."}, "notes": ["BoltzTraP2 interpolated the bands from 330 irreducible k-points. The sums over the Fermi surface are at 300 K, without spin–orbit coupling. The plasma frequency is Drude's, unscreened. All electrons are taken to have one mean free path λ, which isn't calculated. Correlations that make electrons heavier are left out."], "caution": "The crystal's structure or ground state is in some doubt; see the notes after the results.", "structure": {"cell": {"a": 8.455, "c": 6.401}, "sites": [["Y", "4d", "1/3", "2/3", 0], ["Y", "6g", 0.2435, 0, 0.25], ["Si", "6g", 0.6062, 0, 0.25]], "relaxed_in": "r²SCAN", "starting_structure": "a calculated one from the Materials Project"}, "values": {"plasma_frequency_eV": 1.69, "rms_fermi_velocity_1e5_m_per_s": 2.28, "resistivity_times_mean_free_path_1e-16_ohm_m2": 42.5, "lowest_plasma_frequency_eV": 1.66, "highest_plasma_frequency_eV": 1.74, "resistivity_times_mean_free_path_along_best_axis_1e-16_ohm_m2": 34.4, "resistivity_times_mean_free_path_along_worst_axis_1e-16_ohm_m2": 48.2}, "ground_state": {"method": "r²SCAN", "program": "dft", "energy_above_hull_meV_per_atom": 0, "magnetic_order": "none"}, "notes_on_the_results": {"notes": ["The plasma frequency is 1.66 eV in the ab plane and 1.74 along c, with a root mean square of 1.69.", "The resistivity times λ is 48.2 × 10⁻¹⁶ Ω m² in the ab plane and 34.4 along c, with a harmonic mean of 42.5.", "The remaining notes are on the crystal's structure and ground state.", "Learned potentials relaxed some other structures of this formula and put them higher, and DFT didn't calculate them, so one may still be lower."]}, "run_times": {"this_property": ["r²SCAN single point with band energies, 7 runs (16 atoms, 150 k-points): from 8 s (bands at 35 k-points) to 42 s (bands at 330 k-points) on 16 vCPUs, summing to 3.0 min.", "BoltzTraP2, band interpolation and Boltzmann transport, 4 runs (16 atoms, 7 bands): from 3 s (35 irreducible k-points) to 4 s (330 irreducible k-points) on 4 vCPUs (AMD EPYC), summing to 13 s.", "Together these used 48 vCPU-minutes."]}}